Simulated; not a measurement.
{"formula": "Sc3PdGa3Si2", "space_group": "P-62m", "property": "optical response and colour of a metal", "method": {"name": "r²SCAN", "program": "dft", "known_error": "In our tests on 21 metals, its reflectance near 633 nm missed the measured one by 4 percentage points in the median, but by 19 to 28 in copper, TiN and AuAl₂, and in an earlier test by 38 in VN."}, "notes": ["The spectrum is that of independent particles, without local fields or spin–orbit coupling. The free electrons' damping isn't calculated, but taken as 0.1 eV. The transitions between bands are smeared by 0.1 eV, and their lifetimes, which would smooth peaks and dips, are left out.", "A reflectance is a flat surface's at normal incidence, and the colour is that of its mirror reflection in daylight. They and ε are means over polarisations. The film is free-standing and has that mean ε, and the sunlight is AM1.5G. The sphere is far smaller than the wavelength, and a value for a range is a mean over photon energy. The dip is the lowest clear local minimum from 390 to 750 nm, and its place is only rough.", "The lowest plasmon is taken as the first energy at which ε₁ rises through zero with an ε₂ under 2, or under 5 if that zero is sharp. The strongest peak of energy loss can lie far higher. Over 8 eV ε₁ often grazes zero, so the plasmon can be many eV wide, and another zero could have counted. Its energy hasn't been tested against measurement."], "structure": {"cell": {"a": 6.582, "c": 4.044}, "sites": [["Sc", "3f", 0.4212, 0, 0], ["Pd", "1a", 0, 0, 0], ["Ga", "3g", 0.7516, 0, 0.5], ["Si", "2d", "1/3", "2/3", 0.5]], "relaxed_in": "r²SCAN", "starting_structure": "a calculated one from the Alexandria database"}, "values": {"unscreened_plasma_energy_of_free_electrons_eV": 3.14, "least_unscreened_plasma_energy_over_polarisations_eV": 2.62, "polarisation_of_plasmon_and_onset": "across c", "lowest_plasmon_eV": 15.31, "interband_onset_eV": null, "reflectance_percent": {"450 nm": 53, "550 nm": 52, "633 nm": 52, "650 nm": 51}, "permittivity_at_633_nm": {"ε1": 11, "ε2": 23}, "dip_in_reflectance": {"wavelength_nm": 520, "reflectance_percent": 49}, "interband_ε2": {"0.5 eV": 38, "0.75 eV": 22, "1 eV": 24, "1.25 eV": 23, "1.5 eV": 22, "2 eV": 24, "3 eV": 19, "5 eV": 9.1}, "colour_CIELAB": {"L*": 77, "a*": 2, "b*": -1, "C*": 3}, "sunlight_absorbed_by_an_opaque_piece_percent": 47, "daylight_through_a_10_nm_film_percent": 20, "width_of_hyperbolic_range_eV": 0.0, "absorption_of_a_small_sphere_in_water_um2_per_um3": {"400 to 700 nm": 11, "700 to 1350 nm": 4.4}, "mean_interband_ε2_from_800_to_2500_nm": 24}, "ground_state": {"method": "r²SCAN", "program": "dft", "energy_above_hull_meV_per_atom": 22, "magnetic_order": "none"}, "notes_on_the_results": {"notes": ["The free electrons' plasma energy is 3.14 eV (3.4 across c and 2.6 along c). The plasmon is given for light polarised across c, where the crystal conducts best. That polarisation's ε₁ first rises through zero at 0.86 eV, but with an ε₂ of 19 that is too damped to count as a plasmon. The lowest zero that is sharp, or has little loss, is the plasmon at 15.31 eV.", "For light polarised across c, the ε₂ of the transitions between bands is already over 1 at 0.3 eV, the lowest energy that is looked at, so no onset is given. A clear window, in which it stays under 1 just above the plasmon, is looked for only where the plasmon lies under 5 eV.", "The absorption of a small sphere of it in water has no strong, clear peak between 0.5 and 5 eV, but rises to 58 μm² per μm³ by 5 eV. The sphere's plasmon needs ε₁ near −3.5 and a small ε₂.", "From 3.67 eV to 4.33 eV, ε₁ is negative for one polarisation and positive for another, and that is the widest of several such stretches. But to count as hyperbolic it has to be larger in size than ε₂ in both, and no such range is 0.05 eV wide. Within that stretch it comes nearest at 3.92 eV, where ε is −5.3 + 17i across c and 1.5 + 13i along c."]}, "run_times": {"this_property": ["r²SCAN single point with independent-particle optics (9 atoms, 539 k-points, 117 bands, k·p interpolation between the k-points): 66 s on 4 vCPUs (AMD EPYC)."]}}